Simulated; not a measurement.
{"material": "AlN with B on 4.17% of the cation sites and Y on 4.17% of the cation sites, stress-free", "wanted": "its permittivity, stiffness and piezoelectric constants", "series": ["AlN with 2 X on cation sites and 2 Y on cation sites, in a cell of 48 formula units, stress-free: the element X changes", "AlN with 2 B on cation sites and 2 X on cation sites, in a cell of 48 formula units, stress-free: the element X changes", "AlN with n B on cation sites and n Y on cation sites, in a cell of 48 formula units, stress-free: the number n changes"], "method": "Plane-wave PAW DFT in our DFT code, at 0 K, in a neutral periodic cell of 48 formula units, Al44B2Y2N48, with a smooth cutoff centred at 570 eV (510 in HSE06). Structures were searched with the learned potential PET-MAD, and relaxed on the forces of r²SCAN+rVV10. The cations are in one fixed quasi-random arrangement. The cell's a and c are relaxed, and it keeps its hexagonal shape. Values in r²SCAN, PBEsol, LDA and HSE06 are each relaxed again in that functional, on its own lattice. Gaps are between the last filled and the first empty level on four k-points that include Γ, after a search for lower electronic states. Optical permittivities and Born charges are by perturbation theory, on k-points that our DFT code refines. The ions' harmonic response, the stiffness and the Berry phases are by finite differences on the k-point (¼, ¼, ¼), and in HSE06 on those four points.", "definitions": "Permittivities are relative and at fixed strain, stiffnesses are at fixed field, and piezoelectric constants are the proper ones. All are those of one domain, with no part from moving walls, hopping defects or a change of phase. Axis 3 is c, from a cation to the anion that it bonds along c, and the tensors are averaged about it. d33f = e33/C33 and e31f = e31 − e33·C13/C33 are a clamped film's, kt² = e33²/(e33² + ε₀·ε33·C33), and the sound speed is the longitudinal one at open circuit. The effective polar frequency is that at which one vibration with all the Born charges' strength would give the ions' part of the permittivity. The shifts are means along axis 3, for a field or a strain along it, and linearity is tested only there. Coordinations are Hoppe's effective ones.", "known_errors": ["Mean errors of r²SCAN+rVV10 against measurements at room temperature, with marks that were set beforehand: undoped wurtzites' stiffness, 5% on 15 values (mark 10%); undoped wurtzites' piezoelectric constants, 17% on 6 values (mark 20%); undoped wurtzites' static permittivity, 8% on 5 values (mark 15%); AlScN's stiffness, 5% on 14 values (mark 10%) and 8% on 6 changes with doping (mark 50%); AlScN's piezoelectric constants e, 10% on 11 values (mark 20%) and 22% on 2 changes with doping (mark 50%); AlScN's piezoelectric constants d, 13% on 7 values (mark 30%); d33 in wurtzite alloys other than AlScN, 57% on 4 values (mark 30%), which misses; their gain in d33, 37% on 6 changes with doping (mark 50%); AlN alloys' coupling, 36% on 7 values (mark 30%) and 65% on 2 changes with doping (mark 50%), which misses; AlN alloys' sound speed, 6% on 5 values (mark 7%) and 20% on 3 changes with doping (mark 50%); AlN alloys' static permittivity, 19% on 8 values (mark 20%); wurtzites' optical permittivity, 12% on 11 values (mark 10%) and 37% on 5 changes with doping (mark 50%), which misses.", "For AlN and its alloys alone, the sizes were off by these amounts: static permittivity −35 to +15% (9 values); constants e −13 to +24% (14 values); constants d −22 to +28% (9 values); coupling −4 to +94% (7 values); stiffness −16 to +14% (19 values); optical permittivity −6 to −3% (3 values).", "Most alloys' measured values are films' or resonators', and laboratories differ by up to about half, so that error may not all be the method's. Strained films, GaN's piezoelectric constants and hosts other than AlN, GaN and ZnO weren't checked against measurements.", "Against denser k-meshes, in three alloys, the semilocal permittivities, stiffnesses and e33 moved by 0.2% at most, and the shears' e by under 2%.", "In 8 polar cells VASP, along our DFT code's patterns of shifts, differed on average by 12.6% in the ions' part of ε33, 1.2% in e33 and 0.3% in C33.", "In 12 nitride alloys, the standard deviation between two or three quasi-random arrangements was 0 to 8% in e33, 1 to 12% in d33f and 0 to 5% in ε33."], "phases": {"wurtzite": {"static_permittivity_33": {"r²SCAN+rVV10": 9.74, "r²SCAN": 9.78, "PBEsol": 10.39, "LDA": 10.11, "HSE06": 9.7}, "static_permittivity_11": {"r²SCAN+rVV10": 8.5, "r²SCAN": 8.54, "PBEsol": 8.94, "LDA": 8.72, "HSE06": 8.38}, "optical_permittivity_33": {"r²SCAN+rVV10": 4.54, "r²SCAN": 4.52, "PBEsol": 4.95, "LDA": 4.85, "HSE06": 4.44}, "optical_permittivity_11": {"r²SCAN+rVV10": 4.38, "r²SCAN": 4.37, "PBEsol": 4.76, "LDA": 4.67, "HSE06": 4.29}, "e33_C_per_m2": {"r²SCAN+rVV10": 1.54, "r²SCAN": 1.5, "PBEsol": 1.62, "LDA": 1.69, "HSE06": 1.57}, "e31_C_per_m2": {"r²SCAN+rVV10": -0.59, "r²SCAN": -0.56, "PBEsol": -0.63, "LDA": -0.66, "HSE06": -0.6}, "e15_C_per_m2": {"r²SCAN+rVV10": -0.32, "r²SCAN": -0.3, "PBEsol": -0.36, "LDA": -0.39, "HSE06": -0.33}, "d33_pm_per_V": {"r²SCAN+rVV10": 5.7, "r²SCAN": 5.5, "PBEsol": 6.7, "LDA": 6.7, "HSE06": 5.9}, "d31_pm_per_V": {"r²SCAN+rVV10": -2.4, "r²SCAN": -2.3, "PBEsol": -2.8, "LDA": -2.8, "HSE06": -2.5}, "d15_pm_per_V": {"r²SCAN+rVV10": -2.8, "r²SCAN": -2.6, "PBEsol": -3.5, "LDA": -3.6, "HSE06": -2.9}, "d33f_pm_per_V": {"r²SCAN+rVV10": 4.21, "r²SCAN": 4.1, "PBEsol": 4.8, "LDA": 4.77, "HSE06": 4.32}, "e31f_C_per_m2": {"r²SCAN+rVV10": -1.07, "r²SCAN": -1.03, "PBEsol": -1.18, "LDA": -1.24, "HSE06": -1.11}, "thickness_coupling_kt2_percent": {"r²SCAN+rVV10": 7.0, "r²SCAN": 6.6, "PBEsol": 7.8, "LDA": 8.2, "HSE06": 7.3}, "C33_GPa": {"r²SCAN+rVV10": 366, "r²SCAN": 365, "PBEsol": 338, "LDA": 353, "HSE06": 363}, "C11_GPa": {"r²SCAN+rVV10": 382, "r²SCAN": 381, "PBEsol": 356, "LDA": 373, "HSE06": 382}, "C12_GPa": {"r²SCAN+rVV10": 141, "r²SCAN": 138, "PBEsol": 137, "LDA": 145, "HSE06": 142}, "C13_GPa": {"r²SCAN+rVV10": 116, "r²SCAN": 113, "PBEsol": 114, "LDA": 121, "HSE06": 117}, "C44_GPa": {"r²SCAN+rVV10": 113, "r²SCAN": 114, "PBEsol": 104, "LDA": 108, "HSE06": 115}, "sound_speed_along_c_km_per_s": {"r²SCAN+rVV10": 10.73, "r²SCAN": 10.72, "PBEsol": 10.39, "LDA": 10.53, "HSE06": 10.71}, "gap_eV": {"r²SCAN+rVV10": 4.61, "r²SCAN": 4.62, "PBEsol": 3.89, "LDA": 4.14, "HSE06": 5.4}, "lattice_constants_A": {"r²SCAN+rVV10": [3.111, 4.975], "r²SCAN": [3.115, 4.982], "PBEsol": [3.119, 4.982], "LDA": [3.094, 4.944], "HSE06": [3.112, 4.969]}, "what_explains_them_in_r²SCAN+rVV10": {"c_over_a": 1.599, "mean_u": 0.3817, "least_and_most_buckling_of_a_column_A": [0.39, 0.76], "volume_per_cation_site_A3": 20.85, "density_g_per_cm3": 3.416, "by_element": {"Al": {"coordination": 4.0, "bond_A": 1.891, "bader_charge_e": 2.5, "born_charge_11_33_e": [2.54, 2.7], "shift_against_N_pm_per_MV_per_cm": 0.22, "shift_against_N_pm_per_percent_of_strain": 0.91}, "B": {"coordination": 3.9, "bond_A": 1.668, "bader_charge_e": 2.18, "born_charge_11_33_e": [2.46, 2.28], "shift_against_N_pm_per_MV_per_cm": 0.19, "shift_against_N_pm_per_percent_of_strain": 0.16}, "Y": {"coordination": 4.0, "bond_A": 2.17, "bader_charge_e": 1.96, "born_charge_11_33_e": [3.19, 3.27], "shift_against_N_pm_per_MV_per_cm": 0.31, "shift_against_N_pm_per_percent_of_strain": 2.44}, "N": {"coordination": 3.8, "bond_A": 1.878, "bader_charge_e": -2.46, "born_charge_11_33_e": [-2.57, -2.71]}}, "largest_shear_stress_that_the_held_shape_leaves_GPa": 0.3, "effective_polar_frequency_11_33_per_cm": [643, 602], "ions'_part_of_the_permittivity_33": {"linear": 5.21, "between fields of ±1 MV/cm": 5.2}, "with_the_ions_clamped": {"e33_C_per_m2": -0.46, "C33_GPa": 466}, "ions'_part_of_e33_C_per_m2": {"linear": 2.0, "between strains of ±0.5%": 2.0}}}}, "changes": {"from": "AlN, stress-free", "the wurtzite phase's static permittivity along c": {"r²SCAN+rVV10": 0.59, "r²SCAN": 0.61, "PBEsol": 0.6, "LDA": 0.58, "HSE06": 0.55, "methods_agree_on_the_sign": "yes"}, "the wurtzite phase's e33, in C/m²": {"r²SCAN+rVV10": 0.03, "r²SCAN": 0.04, "PBEsol": 0.03, "LDA": 0.05, "HSE06": 0.04, "methods_agree_on_the_sign": "yes"}, "the wurtzite phase's d33 with its plane clamped, in pm/V": {"r²SCAN+rVV10": 0.29, "r²SCAN": 0.29, "PBEsol": 0.32, "LDA": 0.34, "HSE06": 0.3, "methods_agree_on_the_sign": "yes"}, "the wurtzite phase's thickness coupling kt², in %": {"r²SCAN+rVV10": 0.2, "r²SCAN": 0.2, "PBEsol": 0.2, "LDA": 0.3, "HSE06": 0.2, "methods_agree_on_the_sign": "yes"}, "the wurtzite phase's C33, in GPa": {"r²SCAN+rVV10": -18, "r²SCAN": -19, "PBEsol": -16, "LDA": -18, "HSE06": -18, "methods_agree_on_the_sign": "yes"}}, "r²SCAN+rVV10_structure_of_the_wurtzite_phase": {"cell_A": [[9.333, 0.0, 0.0], [0.0, 10.777, 0.0], [0.0, 0.0, 9.95]], "fractional_positions": {"Al": "0.0016 0.9996 0.9995; 0.1675 0.2469 0.0003; 0.0022 0.1653 0.2507; 0.1638 0.4144 0.2445; 0.0022 0.0003 0.5009; 0.1632 0.2413 0.4999; 0.9996 0.1658 0.7500; 0.1688 0.4135 0.7586; 0.9993 0.5005 0.0004; 0.1656 0.7526 0.0003; 0.0044 0.6694 0.2500; 0.1703 0.9203 0.2539; 0.9979 0.4987 0.4983; 0.1706 0.7602 0.4992; 0.0027 0.6661 0.7497; 0.1701 0.9180 0.7434; 0.3323 0.0013 0.9985; 0.4988 0.2469 0.9941; 0.3317 0.1631 0.2539; 0.5024 0.4047 0.2428; 0.5036 0.2439 0.5033; 0.3339 0.1707 0.7439; 0.3362 0.4985 0.9940; 0.4965 0.7568 0.9956; 0.3295 0.6737 0.2434; 0.4918 0.9248 0.2539; 0.4949 0.7623 0.5071; 0.3361 0.6652 0.7595; 0.4978 0.9224 0.7449; 0.6660 0.0005 0.9999; 0.8349 0.2489 0.0003; 0.6664 0.1652 0.2491; 0.8340 0.4098 0.2488; 0.6643 0.0017 0.5004; 0.8334 0.2496 0.4989; 0.6656 0.1724 0.7508; 0.8318 0.4143 0.7495; 0.6670 0.4923 0.9876; 0.8378 0.7522 0.9950; 0.8374 0.9198 0.2495; 0.6656 0.4936 0.5112; 0.8340 0.7496 0.5082; 0.6616 0.6639 0.7505; 0.8320 0.9185 0.7506", "B": "0.3340 0.0047 0.5048; 0.4968 0.4148 0.7630", "Y": "0.3376 0.4995 0.5017; 0.6644 0.6613 0.2454", "N": "0.0039 0.0014 0.1915; 0.1683 0.2477 0.1906; 0.9966 0.1634 0.4406; 0.1487 0.4027 0.4320; 0.9999 0.9990 0.6905; 0.1649 0.2507 0.6901; 0.0006 0.1656 0.9403; 0.1654 0.4146 0.9476; 0.9971 0.5017 0.1910; 0.1645 0.7546 0.1903; 0.0027 0.6695 0.4427; 0.1832 0.9310 0.4484; 0.0026 0.4991 0.6902; 0.1711 0.7475 0.6898; 0.0028 0.6658 0.9388; 0.1682 0.9175 0.9353; 0.3297 0.0034 0.1871; 0.4959 0.2411 0.1856; 0.3344 0.1502 0.4495; 0.5211 0.4012 0.4287; 0.3340 0.0046 0.6700; 0.4992 0.2680 0.6970; 0.3320 0.1652 0.9342; 0.5007 0.4114 0.9244; 0.3369 0.5000 0.1930; 0.4814 0.7668 0.1815; 0.3351 0.6894 0.4308; 0.4833 0.9317 0.4490; 0.3509 0.4905 0.7238; 0.4963 0.7531 0.6972; 0.3319 0.6679 0.9464; 0.4986 0.9221 0.9347; 0.6658 0.9983 0.1925; 0.8362 0.2448 0.1912; 0.6690 0.1647 0.4405; 0.8312 0.4184 0.4420; 0.6661 0.0043 0.6903; 0.8340 0.2496 0.6893; 0.6682 0.1668 0.9407; 0.8381 0.4142 0.9371; 0.6671 0.4720 0.1730; 0.8530 0.7604 0.1824; 0.6616 0.6662 0.4692; 0.8327 0.9144 0.4422; 0.6477 0.4892 0.7040; 0.8331 0.7488 0.6979; 0.6655 0.6663 0.9466; 0.8332 0.9191 0.9399"}}, "run_times": ["one phase's search with PET-MAD, and its r²SCAN+rVV10 relaxations in our DFT code, 2 runs (96 atoms): 95 to 123 s each on 8 vCPUs (AMD EPYC).", "r²SCAN+rVV10 relaxations and responses to fields and strains, for 1 phase, in our DFT code (96 atoms): 1,803 s on 16 vCPUs (Intel Xeon).", "the phases relaxed again in r²SCAN, in our DFT code, with steps from PET-MAD (96 atoms): 26 s on 8 vCPUs (AMD EPYC).", "r²SCAN relaxations and responses to fields and strains, for 1 phase, in our DFT code (96 atoms): 1,751 s on 16 vCPUs (Intel Xeon).", "the phases relaxed again in PBEsol, in our DFT code, with steps from PET-MAD (96 atoms): 59 s on 8 vCPUs (Intel Xeon).", "PBEsol relaxations and responses to fields and strains, for 1 phase, in our DFT code (96 atoms): 489 s on 16 vCPUs (Intel Xeon Platinum 8488C).", "the phases relaxed again in LDA, in our DFT code, with steps from PET-MAD (96 atoms): 92 s on 8 vCPUs (Intel Xeon).", "LDA relaxations and responses to fields and strains, for 1 phase, in our DFT code (96 atoms): 403 s on 16 vCPUs (Intel Xeon).", "HSE06 relaxations and responses to fields and strains, for 1 phase, in our DFT code (96 atoms): 3,870 s on 16 vCPUs (AMD EPYC)."]}